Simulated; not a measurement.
{"formula": "Rb4La3BiS8", "space_group": "R-3m", "property": "orbital make-up of the electronic states", "method": {"name": "r²SCAN+rVV10, with Löwdin's projections of the states", "program": "our DFT code", "known_error": "In our tests on 61 crystals, our DFT code and VASP agreed within 0.05 eV on a centre and 1 point on a share nine times in ten, but another choice of orbitals often changes a share by 10 to 60% of itself, and typically moves a centre by 0.1 eV, or by 0.3 for an early metal's d and 0.7 for a metal's p."}, "notes": ["Our DFT code projects the states on free atoms' orbitals, made orthogonal by Löwdin's method, and our own script averages over energy, so counts and shares are approximate.", "A shell's centre is the mean energy of the middle 80% of its filled states, over all its element's atoms, and its marks are the means around their 10% and 90% points. Its count includes its share of the bonds, so a formally empty shell has one too.", "Energies are from the valence-band top, and states are counted down to −12 eV, or −17 for Rb 4p, La 5d, Bi 6s, Bi 6p and S 3p. A shell may have gaps between its marks, so its centre is a mean and needn't be a level. Weight in a distant band can pull a mark far out, and the centre too.", "The shares of the highest filled and the lowest empty state are means over any states that are degenerate with them. Those within 0.3 eV can differ, since a flatter band nearby can outweigh that state.", "The rest of the states lies in shells that aren't named, such as most elements' outer s, or in no orbital, as between the atoms. Most metals' empty p shells aren't projected on, so their neighbours' counts and shares take in part of that weight.", "The d shell of La is wide enough to take in part of the neighbours' states, so its weight in the filled states can be too high.", "The f shell of La is empty in the free atom, so its count is mixed in from other states, and its weight in the filled states depends much on the projection.", "r²SCAN puts the empty f levels of La too low, so their share of the lowest empty states can be too high.", "These states are calculated without spin–orbit coupling, which would split Bi 6p and Rb 4p.", "The remaining notes are on the crystal's structure and ground state.", "Without spin–orbit coupling, the gap in r²SCAN+rVV10 of a compound of Pb, Bi or Po can be far wider than the real one, as it is in PbTe and Bi₂Te₃.", "With spin–orbit coupling a gap in r²SCAN+rVV10 is usually too narrow, so it needn't be nearer the real one than the gap without."], "structure": {"cell": {"a": 8.513, "c": 22.819}, "sites": [["Rb", "3a", 0, 0, 0], ["Rb", "9e", 0.5, 0, 0], ["La", "9d", 0.5, 0, 0.5], ["Bi", "3b", 0, 0, 0.5], ["S", "6c", 0, 0, 0.2339], ["S", "18h", 0.1647, 0.8353, 0.5672]], "relaxed_in": "r²SCAN+rVV10", "starting_structure": "a calculated one from the Alexandria database"}, "values": {"filled_shells": {"Rb 4p": {"electrons_per_atom": 6.0, "centre_eV": -9.96, "lower_mark_eV": -10.6, "upper_mark_eV": -9.7}, "La 5d": {"electrons_per_atom": 1.7, "centre_eV": null, "lower_mark_eV": null, "upper_mark_eV": -0.8}, "La 4f": {"electrons_per_atom": 0.2, "centre_eV": -0.7, "lower_mark_eV": -3.9, "upper_mark_eV": -0.3}, "Bi 6s": {"electrons_per_atom": 2.0, "centre_eV": -9.35, "lower_mark_eV": -12.1, "upper_mark_eV": -2.8}, "Bi 6p": {"electrons_per_atom": 2.1, "centre_eV": null, "lower_mark_eV": null, "upper_mark_eV": -2.2}, "S 3p": {"electrons_per_atom": 4.9, "centre_eV": -1.14, "lower_mark_eV": -2.4, "upper_mark_eV": -0.4}}, "shares_within_0.3_eV_of_the_valence_band_top_percent": {"S 3p": 79, "Bi 6s": 9, "La 5d": 6, "La 4f": 3, "the rest": 2}, "shares_within_0.3_eV_of_the_conduction_band_bottom_percent": {"La 5d": 57, "Bi 6p": 8, "S 3p": 7, "La 4f": 6, "the rest": 21}, "shares_of_the_highest_filled_state_percent": {"S 3p": 77, "Bi 6s": 12, "La 5d": 7, "La 4f": 2, "the rest": 2}, "shares_of_the_lowest_empty_state_percent": {"La 5d": 73, "S 3p": 5, "the rest": 22}}, "ground_state": {"method": "r²SCAN+rVV10", "program": "our DFT code", "energy_above_hull_meV_per_atom": 0, "magnetic_order": "none"}, "notes_on_the_results": {"notes": ["Part of La 5d lies far down, among the s bands, which pull its lower mark down to −11.0 eV, and can pull its centre too, which comes out at −2.64 eV, so neither is given as a value.", "Part of Bi 6p lies far down, among the s bands, which pull its lower mark down to −10.5 eV, and can pull its centre too, which comes out at −3.37 eV, so neither is given as a value.", "The highest energy at which Rb 4p holds most of the states is −9.44 eV, and the next band begins 0.50 eV above that."]}, "run_times": {"this_property": ["Our DFT code, r²SCAN+rVV10 single point with density of states (16 atoms, 4×4×4 k-mesh, 8×8×8 k-mesh for the density of states): 60 s on 16 vCPUs (Intel Xeon)."]}}